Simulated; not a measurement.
{"formula": "PbS", "space_group": "Fm-3m", "property": "the optical frequencies, with the atoms that move in each", "method": {"name": "lattice dynamics at Γ, starting from the crystal as relaxed in BLYP", "program": "our DFT code", "run_in": "BLYP", "as_run": ["Our DFT code calculated the vibrations at Γ by perturbation theory in BLYP, for the relaxed crystal."], "by_quantity": ["highest phonon at Γ without LO–TO splitting: BLYP; negative for an imaginary frequency, so the structure is unstable in this method"], "in_general": "The harmonic frequencies at the zone centre of the primitive cell are calculated in the ground state's own method and magnetic order, for a metal or an insulator. They leave out the longitudinal shift, anharmonicity and the rest of the zone, so they can't show that a crystal is stable. Against 15 or more crystals' measurements, r²SCAN's and HSE06's highest frequency was typically 2 or 3% off, more if soft. Our DFT code gives the force constants, or VASP the forces on displaced atoms, from which our own scripts take them. The scripts impose the crystal's symmetry and the acoustic sum rule, and find the modes.", "caveats": ["An imaginary frequency means that in BLYP the crystal would distort along that vibration."]}, "notes": ["Our DFT code calculated the vibrations at Γ by perturbation theory in BLYP, for the relaxed crystal."], "caution": "Some of these results are doubtful; see the notes after them.", "structure": {"cell": {"a": 6.137}, "sites": [["Pb", "4a", 0, 0, 0], ["S", "4b", 0.5, 0.5, 0.5]], "relaxed_in": "BLYP", "starting_structure": "a measured one from the Crystallography Open Database"}, "values": {"lowest_optical_vibration_at_Γ_in_cm⁻¹": -50, "highest_vibration_at_Γ_without_the_longitudinal_shift_in_cm⁻¹": -50}, "notes_on_the_results": {"notes": ["Optical vibrations at Γ in cm⁻¹: 50i (×3). Its kinetic energy is 87% S and 13% Pb. In a polar crystal these are the transverse frequencies.", "An imaginary frequency means that in BLYP the crystal would distort along that vibration. Moving the atoms along the vibration at 50i cm⁻¹ would lower the space group to I4mm, R3m or Imm2, or further, depending on how its components are combined.", "With an imaginary vibration, no element's frequency in step with its copies is given, nor the root mean square of all."]}, "run_times": {"this_calculation": ["Our DFT code, BLYP DFPT Γ-point phonons with their ground state (2 atoms, 9×9×9 k-mesh): 5 s on 4 vCPUs (Intel Xeon)."]}}